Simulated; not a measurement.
{"material": "amorphous Sr₀.₈Zr₀.₂O₀.₈₇N₀.₂₂ on Si₃Ge", "family": "amorphous insulators on silicon, germanium and other cubic channels", "design": {"channel": "Si3Ge", "host": "Sr", "guest": "Zr", "share": 0.2, "nitrogen": 0.2}, "what": "one periodic stack of amorphous Sr₀.₈Zr₀.₂O₀.₈₇N₀.₂₂ and Si₃Ge(001), with two interfaces", "formula": "Sr44Zr11Ge24N14O61Si64", "method": "A stack is periodic, with two abrupt interfaces on Si₃Ge(001), and has no native oxide, interlayer, hydrogen or fixed charge. The insulator has just enough extra anions to take the electrons of the faces' cut bonds. The channel is an unstrained, ordered cell of eight atoms, and not a random alloy. The insulator was melted and quenched between the faces by the learned potential PET-MAD, with every mass set to 25 u, under restraints that keep the channel whole, its back bonds free of anions, the anions apart and the film unpolarised. Then r²SCAN relaxed it for up to about eight steps at one k-point, with the channel's inner planes held, and lined up the two sides by the potentials at their atoms. The insulator's edges are medians over 5 cells of the glass alone, which PET-MAD quenched and r²SCAN relaxed. They are from PBE0 with 1/ε∞ of exact exchange, in one snapshot of PET-MAD's zero-point and 300 K vibrations. The channel's edges are HSE06's at r²SCAN's lattice, with the valence edge raised as spin–orbit coupling raises r²SCAN's. The code is our DFT code, but for the channel's lattice and spin–orbit shift and the glass's ε∞, which are VASP's.", "check_against_measurements": {"summary": "This method failed its check, against internal photoemission from one group on 12 channels and photoemission from seven groups on silicon. Between channels, a change in the insulator's conduction edge over the channel's valence edge was 0.68 eV off (root mean square), where 0.5 was allowed and predicting no change gives 0.70. A change of insulator was 0.69 eV off for electrons, against 0.64, and 0.87 for holes, against 0.92. Without silica, both were about twice as far off as predicting no change. Against internal photoemission, the conduction edges of insulators other than silica lay 0.5 eV too low on silicon, on average, and 0.5 eV too high on germanium. Barriers for holes were 0.7 eV too high on average, and Al₂O₃'s and HfO₂'s on silicon 0.9 to 2.3 eV too high. Nine of the alloy channels weren't compared, SiGe among them. The channel's gap, which the barrier for electrons subtracts, is unchecked, as are the density, the permittivity and the bonds.", "properties": {}}, "caveats": ["The potential feels no long-range field, and it sets where the ions near the interface end up, and so the interface's dipole. Melting eight pairs again in r²SCAN moved their mean barriers by up to 0.7 eV, and the standard errors leave that out.", "A stack has a gap if r²SCAN gives it over 0.3 eV at its one k-point. The others are averaged in, and the mean is unsound if they are the majority.", "By our own rule, a cell is partly crystallised if its cations' strongest Bragg peak is over half a perfect crystal's. Glassy ones have 0.15 to 0.4 of it, and some lie between.", "The hybrid's gaps of these glasses can miss those of real films by about 2 eV either way. Silica's is 9.9 eV against a measured 8.9 (Afanas'ev and Stesmans, 2000)."], "this_stack": {"electron_barrier_ev": 1.205, "hole_barrier_ev": 0.788, "r2scan_gap_at_one_k_point_ev": 0.679}, "mean_of_all_stacks": {"electron_barrier_ev": null, "hole_barrier_ev": null, "percent_with_a_gap": 40.0}, "partly_crystallised": false, "strongest_bragg_peak_of_the_cations": 0.231, "mean_atom_of_the_channel_faces": {"bonds_to_insulator_anions": 1.938, "bonds_to_insulator_cations": 0.0, "bonds_along_the_face": 0.0, "share_with_under_four_bonds": 0.062}, "largest_force_left_ev_angstrom": 0.426, "quench_ps": 13.8, "structure_from_learned_potential": {"lattice_angstrom": [[10.99, 0.0, 0.0], [0.0, 10.99, 0.0], [0.0, 0.0, 35.765]], "sites_fractional": [["Si", 0.9739, 0.9832, 0.3876], ["Si", 0.2696, 0.2767, 0.3828], ["Si", 0.0211, 0.5225, 0.3835], ["Si", 0.2331, 0.7341, 0.3862], ["Si", 0.5128, 0.0251, 0.3845], ["Si", 0.7275, 0.235, 0.3892], ["Si", 0.4762, 0.4848, 0.3884], ["Si", 0.7639, 0.7717, 0.3826], ["Ge", 0.1232, 0.3771, 0.3454], ["Si", 0.3773, 0.1338, 0.346], ["Ge", 0.1221, 0.878, 0.3491], ["Si", 0.3768, 0.6278, 0.3484], ["Ge", 0.6199, 0.3753, 0.3493], ["Si", 0.8728, 0.1306, 0.3493], ["Ge", 0.6176, 0.8774, 0.3466], ["Si", 0.8762, 0.6291, 0.3466], ["Si", 0.9974, 0.2479, 0.3084], ["Ge", 0.2506, 0.0027, 0.3086], ["Si", 0.0009, 0.752, 0.3077], ["Ge", 0.2529, 0.5045, 0.3071], ["Si", 0.5018, 0.253, 0.3071], ["Ge", 0.7517, 0.0033, 0.3079], ["Si", 0.4979, 0.7485, 0.308], ["Ge", 0.7491, 0.4999, 0.3088], ["Si", 0.1236, 0.1264, 0.2689], ["Si", 0.3764, 0.3736, 0.2689], ["Si", 0.1236, 0.6264, 0.2689], ["Si", 0.3764, 0.8736, 0.2689], ["Si", 0.6236, 0.1264, 0.2689], ["Si", 0.8764, 0.3736, 0.2689], ["Si", 0.6236, 0.6264, 0.2689], ["Si", 0.8764, 0.8736, 0.2689], ["Si", 0.9986, 0.0014, 0.2313], ["Si", 0.2514, 0.2486, 0.2313], ["Si", 0.9986, 0.5014, 0.2313], ["Si", 0.2514, 0.7486, 0.2313], ["Si", 0.4986, 0.0014, 0.2313], ["Si", 0.7514, 0.2486, 0.2313], ["Si", 0.4986, 0.5014, 0.2313], ["Si", 0.7514, 0.7486, 0.2313], ["Ge", 0.1236, 0.3736, 0.1929], ["Si", 0.3764, 0.1264, 0.1929], ["Ge", 0.1236, 0.8736, 0.1929], ["Si", 0.3764, 0.6264, 0.1929], ["Ge", 0.6236, 0.3736, 0.1929], ["Si", 0.8764, 0.1264, 0.1929], ["Ge", 0.6236, 0.8736, 0.1929], ["Si", 0.8764, 0.6264, 0.1929], ["Si", 0.9986, 0.2486, 0.1536], ["Ge", 0.2514, 0.0014, 0.1536], ["Si", 0.9986, 0.7486, 0.1536], ["Ge", 0.2514, 0.5014, 0.1536], ["Si", 0.4986, 0.2486, 0.1536], ["Ge", 0.7514, 0.0014, 0.1536], ["Si", 0.4986, 0.7486, 0.1536], ["Ge", 0.7514, 0.5014, 0.1536], ["Si", 0.1236, 0.1264, 0.1152], ["Si", 0.3764, 0.3736, 0.1152], ["Si", 0.1236, 0.6264, 0.1152], ["Si", 0.3764, 0.8736, 0.1152], ["Si", 0.6236, 0.1264, 0.1152], ["Si", 0.8764, 0.3736, 0.1152], ["Si", 0.6236, 0.6264, 0.1152], ["Si", 0.8764, 0.8736, 0.1152], ["Si", 0.0051, 0.9958, 0.0759], ["Si", 0.2488, 0.2505, 0.0769], ["Si", 0.9991, 0.507, 0.0765], ["Si", 0.2503, 0.7484, 0.0744], ["Si", 0.4961, 0.0057, 0.0782], ["Si", 0.7532, 0.247, 0.079], ["Si", 0.4991, 0.5044, 0.0769], ["Si", 0.7518, 0.7455, 0.0777], ["Ge", 0.1276, 0.3829, 0.0383], ["Si", 0.3821, 0.1353, 0.0387], ["Ge", 0.1173, 0.8648, 0.0325], ["Si", 0.3849, 0.6311, 0.0351], ["Ge", 0.6224, 0.3665, 0.0422], ["Si", 0.8938, 0.1437, 0.0407], ["Ge", 0.6212, 0.8744, 0.0414], ["Si", 0.8771, 0.6321, 0.0365], ["Si", 0.9852, 0.2877, 0.9979], ["Ge", 0.2684, 0.9965, 0.9999], ["Si", 0.9619, 0.7642, 0.9892], ["Ge", 0.2851, 0.4738, 0.9974], ["Si", 0.499, 0.2641, 0.9982], ["Ge", 0.7991, 0.9713, 0.0171], ["Si", 0.489, 0.7816, 0.9963], ["Ge", 0.7579, 0.4815, 0.0035], ["O", 0.1999, 0.2772, 0.7336], ["Sr", 0.8072, 0.2369, 0.5597], ["Sr", 0.302, 0.3628, 0.4714], ["O", 0.1282, 0.6258, 0.394], ["Sr", 0.731, 0.6706, 0.5398], ["Sr", 0.3442, 0.8695, 0.9146], ["O", 0.3845, 0.2247, 0.873], ["N", 0.565, 0.1063, 0.5609], ["O", 0.1117, 0.5889, 0.5904], ["Sr", 0.7971, 0.6443, 0.9159], ["Sr", 0.2617, 0.2685, 0.9341], ["O", 0.8913, 0.6684, 0.492], ["O", 0.5419, 0.7557, 0.9549], ["O", 0.4599, 0.9852, 0.425], ["O", 0.4852, 0.7546, 0.7969], ["O", 0.4693, 0.2747, 0.5029], ["O", 0.6357, 0.2395, 0.8572], ["Zr", 0.5538, 0.9133, 0.5365], ["O", 0.6261, 0.5436, 0.8793], ["Sr", 0.6838, 0.872, 0.7814], ["Sr", 0.8111, 0.5079, 0.8292], ["O", 0.8423, 0.1429, 0.9125], ["Sr", 0.6862, 0.3491, 0.7171], ["Sr", 0.079, 0.1387, 0.5431], ["O", 0.2381, 0.0374, 0.9525], ["O", 0.1983, 0.5285, 0.5051], ["N", 0.7635, 0.2833, 0.4318], ["Zr", 0.9588, 0.2586, 0.876], ["Sr", 0.5103, 0.5871, 0.7565], ["O", 0.3402, 0.0281, 0.7221], ["Sr", 0.3966, 0.2586, 0.772], ["O", 0.1937, 0.8232, 0.6389], ["O", 0.3533, 0.6678, 0.8837], ["N", 0.8978, 0.2582, 0.8214], ["Sr", 0.3419, 0.9476, 0.7867], ["N", 0.6522, 0.3051, 0.622], ["Sr", 0.5519, 0.3851, 0.5587], ["O", 0.2375, 0.5082, 0.9511], ["O", 0.2809, 0.3607, 0.6642], ["O", 0.6881, 0.5171, 0.9608], ["Sr", 0.0922, 0.646, 0.4628], ["O", 0.9563, 0.2769, 0.511], ["Zr", 0.5163, 0.0822, 0.8547], ["Sr", 0.8361, 0.8637, 0.4645], ["Sr", 0.4812, 0.4306, 0.6543], ["O", 0.1586, 0.1205, 0.6593], ["O", 0.7738, 0.173, 0.7471], ["Sr", 0.202, 0.3811, 0.605], ["O", 0.0536, 0.0692, 0.876], ["O", 0.3683, 0.3814, 0.3995], ["N", 0.7308, 0.0268, 0.6443], ["O", 0.9788, 0.4804, 0.4252], ["O", 0.9958, 0.695, 0.9509], ["O", 0.146, 0.7985, 0.7768], ["O", 0.6539, 0.9448, 0.4898], ["Sr", 0.9497, 0.1574, 0.6435], ["Sr", 0.7091, 0.3261, 0.9205], ["O", 0.8696, 0.3706, 0.9847], ["Sr", 0.4908, 0.4083, 0.8455], ["O", 0.4414, 0.0999, 0.6505], ["O", 0.9253, 0.035, 0.5841], ["O", 0.8544, 0.6712, 0.7718], ["O", 0.066, 0.6358, 0.6849], ["Sr", 0.4987, 0.7631, 0.4499], ["Sr", 0.1284, 0.3822, 0.8056], ["O", 0.6782, 0.5531, 0.6813], ["N", 0.6175, 0.9512, 0.8814], ["O", 0.3833, 0.8828, 0.9871], ["Sr", 0.9888, 0.112, 0.773], ["Sr", 0.6058, 0.1479, 0.4652], ["N", 0.8853, 0.7527, 0.629], ["Zr", 0.8089, 0.9114, 0.608], ["O", 0.9713, 0.3226, 0.5999], ["Sr", 0.9925, 0.4795, 0.5387], ["O", 0.5286, 0.7265, 0.518], ["Sr", 0.0147, 0.0352, 0.9423], ["N", 0.6355, 0.3881, 0.7857], ["Sr", 0.8378, 0.703, 0.7038], ["Sr", 0.6689, 0.0107, 0.9427], ["O", 0.2655, 0.1882, 0.5753], ["Sr", 0.8451, 0.9735, 0.8609], ["Sr", 0.2298, 0.8132, 0.7078], ["O", 0.0591, 0.2355, 0.9632], ["Zr", 0.7075, 0.2267, 0.801], ["Sr", 0.0986, 0.5412, 0.9], ["O", 0.2667, 0.7792, 0.4285], ["O", 0.7139, 0.7296, 0.4235], ["Zr", 0.065, 0.7002, 0.6324], ["O", 0.2069, 0.2246, 0.4203], ["N", 0.3718, 0.9509, 0.5324], ["O", 0.336, 0.4734, 0.79], ["O", 0.0126, 0.0169, 0.4305], ["Sr", 0.2754, 0.6683, 0.8193], ["O", 0.2051, 0.1509, 0.802], ["O", 0.8686, 0.8753, 0.3953], ["Sr", 0.2186, 0.4907, 0.7129], ["O", 0.6503, 0.8324, 0.7176], ["Zr", 0.2904, 0.1906, 0.692], ["O", 0.4783, 0.2745, 0.7101], ["O", 0.5768, 0.1947, 0.9661], ["O", 0.8664, 0.7435, 0.8534], ["O", 0.6697, 0.8428, 0.5775], ["Sr", 0.4696, 0.5568, 0.9342], ["Sr", 0.3144, 0.6468, 0.5525], ["N", 0.3429, 0.9837, 0.8553], ["O", 0.8919, 0.4314, 0.8916], ["Zr", 0.3785, 0.138, 0.5346], ["Zr", 0.9762, 0.7507, 0.8036], ["N", 0.1367, 0.3139, 0.8728], ["O", 0.4036, 0.4959, 0.5905], ["N", 0.8669, 0.8852, 0.9786], ["O", 0.6233, 0.1221, 0.395], ["O", 0.2366, 0.1599, 0.496], ["O", 0.5257, 0.5397, 0.4273], ["Zr", 0.5924, 0.132, 0.6193], ["Sr", 0.5768, 0.0529, 0.7111], ["Zr", 0.2216, 0.1302, 0.856], ["Sr", 0.2791, 0.0067, 0.6157], ["Sr", 0.9843, 0.2525, 0.4454], ["Sr", 0.8065, 0.4756, 0.6233], ["O", 0.7614, 0.4683, 0.5566], ["O", 0.3841, 0.6448, 0.7025], ["Sr", 0.5541, 0.7361, 0.6692], ["Sr", 0.5485, 0.7468, 0.8601], ["Sr", 0.757, 0.5114, 0.4427], ["O", 0.0641, 0.593, 0.8263], ["Sr", 0.2461, 0.0158, 0.4458], ["N", 0.4053, 0.3696, 0.9799], ["N", 0.5602, 0.0822, 0.7974], ["O", 0.9041, 0.9262, 0.7971]]}, "structure_after_r2scan": {"lattice_angstrom": [[10.99, 0.0, 0.0], [0.0, 10.99, 0.0], [0.0, 0.0, 35.765]], "sites_fractional": [["Si", 0.9728, 0.9771, 0.387], ["Si", 0.2672, 0.2702, 0.3824], ["Si", 0.0183, 0.5147, 0.3828], ["Si", 0.2271, 0.7267, 0.3858], ["Si", 0.5145, 0.0205, 0.3814], ["Si", 0.7274, 0.2302, 0.3885], ["Si", 0.4713, 0.4791, 0.3878], ["Si", 0.7604, 0.7688, 0.3809], ["Ge", 0.1224, 0.3726, 0.3449], ["Si", 0.3768, 0.1314, 0.3449], ["Ge", 0.1215, 0.8743, 0.3489], ["Si", 0.3741, 0.6245, 0.3484], ["Ge", 0.6186, 0.3717, 0.3493], ["Si", 0.8744, 0.1289, 0.3494], ["Ge", 0.6173, 0.8736, 0.3441], ["Si", 0.874, 0.6243, 0.3462], ["Si", 0.9963, 0.2457, 0.3077], ["Ge", 0.2494, 0.0008, 0.3081], ["Si", 0.9991, 0.7493, 0.3075], ["Ge", 0.2514, 0.5025, 0.3068], ["Si", 0.5008, 0.252, 0.3065], ["Ge", 0.7531, 0.0033, 0.3074], ["Si", 0.4947, 0.7448, 0.3072], ["Ge", 0.7464, 0.4975, 0.3082], ["Si", 0.1236, 0.1264, 0.2689], ["Si", 0.3764, 0.3736, 0.2689], ["Si", 0.1236, 0.6264, 0.2689], ["Si", 0.3764, 0.8736, 0.2689], ["Si", 0.6236, 0.1264, 0.2689], ["Si", 0.8764, 0.3736, 0.2689], ["Si", 0.6236, 0.6264, 0.2689], ["Si", 0.8764, 0.8736, 0.2689], ["Si", 0.9986, 0.0014, 0.2313], ["Si", 0.2514, 0.2486, 0.2313], ["Si", 0.9986, 0.5014, 0.2313], ["Si", 0.2514, 0.7486, 0.2313], ["Si", 0.4986, 0.0014, 0.2313], ["Si", 0.7514, 0.2486, 0.2313], ["Si", 0.4986, 0.5014, 0.2313], ["Si", 0.7514, 0.7486, 0.2313], ["Ge", 0.1236, 0.3736, 0.1929], ["Si", 0.3764, 0.1264, 0.1929], ["Ge", 0.1236, 0.8736, 0.1929], ["Si", 0.3764, 0.6264, 0.1929], ["Ge", 0.6236, 0.3736, 0.1929], ["Si", 0.8764, 0.1264, 0.1929], ["Ge", 0.6236, 0.8736, 0.1929], ["Si", 0.8764, 0.6264, 0.1929], ["Si", 0.9986, 0.2486, 0.1536], ["Ge", 0.2514, 0.0014, 0.1536], ["Si", 0.9986, 0.7486, 0.1536], ["Ge", 0.2514, 0.5014, 0.1536], ["Si", 0.4986, 0.2486, 0.1536], ["Ge", 0.7514, 0.0014, 0.1536], ["Si", 0.4986, 0.7486, 0.1536], ["Ge", 0.7514, 0.5014, 0.1536], ["Si", 0.1236, 0.1264, 0.1152], ["Si", 0.3764, 0.3736, 0.1152], ["Si", 0.1236, 0.6264, 0.1152], ["Si", 0.3764, 0.8736, 0.1152], ["Si", 0.6236, 0.1264, 0.1152], ["Si", 0.8764, 0.3736, 0.1152], ["Si", 0.6236, 0.6264, 0.1152], ["Si", 0.8764, 0.8736, 0.1152], ["Si", 0.0067, 0.9951, 0.0764], ["Si", 0.2503, 0.2476, 0.0773], ["Si", 0.9989, 0.5066, 0.077], ["Si", 0.2513, 0.7465, 0.0747], ["Si", 0.4975, 0.0029, 0.0789], ["Si", 0.7542, 0.2464, 0.0793], ["Si", 0.5005, 0.5018, 0.0769], ["Si", 0.7515, 0.7459, 0.077], ["Ge", 0.1278, 0.3808, 0.0398], ["Si", 0.3847, 0.1306, 0.0395], ["Ge", 0.1167, 0.8615, 0.0332], ["Si", 0.3843, 0.6273, 0.0351], ["Ge", 0.6219, 0.3624, 0.0422], ["Si", 0.8929, 0.1405, 0.0409], ["Ge", 0.6137, 0.871, 0.0405], ["Si", 0.8774, 0.6306, 0.0361], ["Si", 0.9862, 0.2896, 0.9989], ["Ge", 0.2719, 0.9897, 0.0023], ["Si", 0.9619, 0.7653, 0.99], ["Ge", 0.2854, 0.4668, 0.9983], ["Si", 0.4998, 0.256, 0.9985], ["Ge", 0.7906, 0.9709, 0.0178], ["Si", 0.4843, 0.7763, 0.9946], ["Ge", 0.7553, 0.4809, 0.0039], ["O", 0.1991, 0.2518, 0.7395], ["Sr", 0.7941, 0.1984, 0.5629], ["Sr", 0.2902, 0.3434, 0.4728], ["O", 0.1227, 0.6192, 0.3938], ["Sr", 0.7335, 0.6475, 0.5383], ["Sr", 0.2595, 0.853, 0.9145], ["O", 0.3943, 0.2104, 0.8714], ["N", 0.5363, 0.075, 0.5658], ["O", 0.0944, 0.5425, 0.5966], ["Sr", 0.7927, 0.6345, 0.9148], ["Sr", 0.2612, 0.2607, 0.9354], ["O", 0.8874, 0.6581, 0.4897], ["O", 0.5483, 0.7487, 0.9549], ["O", 0.462, 0.9766, 0.4214], ["O", 0.4783, 0.7351, 0.8029], ["O", 0.458, 0.2529, 0.5047], ["O", 0.6453, 0.2242, 0.859], ["Zr", 0.5627, 0.9032, 0.532], ["O", 0.6137, 0.5457, 0.8811], ["Sr", 0.6864, 0.8482, 0.7913], ["Sr", 0.8226, 0.4891, 0.8277], ["O", 0.8548, 0.1351, 0.9133], ["Sr", 0.6804, 0.3261, 0.7199], ["Sr", 0.0631, 0.0937, 0.54], ["O", 0.2319, 0.0415, 0.9573], ["O", 0.1799, 0.5021, 0.5089], ["N", 0.7589, 0.2765, 0.4316], ["Zr", 0.9593, 0.2535, 0.8788], ["Sr", 0.5193, 0.5763, 0.7601], ["O", 0.3362, 0.0002, 0.7249], ["Sr", 0.4, 0.2355, 0.7767], ["O", 0.1899, 0.7837, 0.6386], ["O", 0.3123, 0.6545, 0.887], ["N", 0.9069, 0.2365, 0.8233], ["Sr", 0.3416, 0.9244, 0.7913], ["N", 0.6406, 0.2731, 0.6235], ["Sr", 0.5431, 0.353, 0.561], ["O", 0.2318, 0.4988, 0.9527], ["O", 0.2726, 0.3355, 0.6694], ["O", 0.687, 0.5079, 0.9604], ["Sr", 0.0872, 0.6254, 0.4639], ["O", 0.9399, 0.2432, 0.5137], ["Zr", 0.531, 0.066, 0.8557], ["Sr", 0.8346, 0.8552, 0.4628], ["Sr", 0.4719, 0.3989, 0.6572], ["O", 0.1434, 0.1018, 0.6648], ["O", 0.7774, 0.1518, 0.7479], ["Sr", 0.1849, 0.3251, 0.6111], ["O", 0.0892, 0.0222, 0.8858], ["O", 0.3641, 0.3757, 0.3995], ["N", 0.7072, 0.9886, 0.6474], ["O", 0.9781, 0.4674, 0.4243], ["O", 0.0036, 0.7077, 0.9507], ["O", 0.1514, 0.7769, 0.7787], ["O", 0.6803, 0.9629, 0.494], ["Sr", 0.9302, 0.1256, 0.6482], ["Sr", 0.7119, 0.3093, 0.9232], ["O", 0.8682, 0.3695, 0.9867], ["Sr", 0.5052, 0.3934, 0.8458], ["O", 0.4179, 0.0866, 0.6528], ["O", 0.9135, 0.0053, 0.5887], ["O", 0.845, 0.6574, 0.7775], ["O", 0.062, 0.6092, 0.6905], ["Sr", 0.4863, 0.7549, 0.448], ["Sr", 0.1339, 0.3503, 0.8073], ["O", 0.6712, 0.5276, 0.684], ["N", 0.6478, 0.9342, 0.8768], ["O", 0.3752, 0.8717, 0.9834], ["Sr", 0.9986, 0.0872, 0.7751], ["Sr", 0.5966, 0.1387, 0.4628], ["N", 0.8793, 0.7255, 0.6345], ["Zr", 0.7985, 0.8803, 0.6113], ["O", 0.9521, 0.2897, 0.6042], ["Sr", 0.9799, 0.4375, 0.5421], ["O", 0.5511, 0.7249, 0.5121], ["Sr", 0.0104, 0.038, 0.9496], ["N", 0.6491, 0.3694, 0.7876], ["Sr", 0.8299, 0.6754, 0.7096], ["Sr", 0.6537, 0.9824, 0.9419], ["O", 0.2404, 0.1348, 0.5749], ["Sr", 0.8776, 0.9515, 0.866], ["Sr", 0.2277, 0.7874, 0.7115], ["O", 0.0569, 0.2435, 0.963], ["Zr", 0.7186, 0.2067, 0.8026], ["Sr", 0.101, 0.5406, 0.9003], ["O", 0.2606, 0.768, 0.4284], ["O", 0.7074, 0.7282, 0.4215], ["Zr", 0.0558, 0.6641, 0.6376], ["O", 0.205, 0.2143, 0.4195], ["N", 0.3928, 0.9474, 0.5094], ["O", 0.3453, 0.4507, 0.7903], ["O", 0.0096, 0.0053, 0.4306], ["Sr", 0.2745, 0.6364, 0.8197], ["O", 0.2108, 0.1154, 0.806], ["O", 0.864, 0.8729, 0.3931], ["Sr", 0.2213, 0.4676, 0.7192], ["O", 0.6426, 0.799, 0.7259], ["Zr", 0.2857, 0.1651, 0.6971], ["O", 0.4733, 0.2457, 0.7137], ["O", 0.5757, 0.1826, 0.9667], ["O", 0.9145, 0.7233, 0.859], ["O", 0.6754, 0.8218, 0.5746], ["Sr", 0.4644, 0.5486, 0.9354], ["Sr", 0.2787, 0.5977, 0.5614], ["N", 0.3599, 0.9611, 0.8618], ["O", 0.8905, 0.4208, 0.8916], ["Zr", 0.3679, 0.1127, 0.5328], ["Zr", 0.9839, 0.7298, 0.8056], ["N", 0.1392, 0.2899, 0.8748], ["O", 0.3847, 0.4489, 0.5929], ["N", 0.8607, 0.8821, 0.9814], ["O", 0.6254, 0.1153, 0.3928], ["O", 0.2181, 0.1491, 0.4964], ["O", 0.522, 0.5334, 0.4266], ["Zr", 0.5734, 0.1018, 0.623], ["Sr", 0.5782, 0.0266, 0.719], ["Zr", 0.2344, 0.1088, 0.8601], ["Sr", 0.2568, 0.9838, 0.6219], ["Sr", 0.9769, 0.2363, 0.4466], ["Sr", 0.7953, 0.4452, 0.625], ["O", 0.7522, 0.4421, 0.5587], ["O", 0.3818, 0.6246, 0.7064], ["Sr", 0.5519, 0.7153, 0.6744], ["Sr", 0.5125, 0.7537, 0.8689], ["Sr", 0.7523, 0.5057, 0.4383], ["O", 0.063, 0.5578, 0.8199], ["Sr", 0.2511, 0.0026, 0.4466], ["N", 0.4066, 0.364, 0.9809], ["N", 0.5635, 0.0655, 0.7985], ["O", 0.9106, 0.9055, 0.8007]]}, "definitions": "The barrier for holes is the channel's valence edge less the insulator's, and that for electrons is the insulator's conduction edge less the channel's. By our own rule, the glass's valence edge passes over one filled level for every 20 anions, which in oxides usually puts it 0.2 to 0.7 eV under the highest, and with nitrogen can put it further. Its conduction edge passes over up to as many empty levels that are spread over fewer than ten atoms.", "notes_on_the_results": {"why_null": "Most of this design's stacks have no gap, so charge can cross their interfaces and pin the line-up. The mean barriers are left null, as are those of each stack with no gap."}, "run_times": ["r²SCAN and HSE06 on the channel's crystal in our DFT code (8 atoms): 120 s on 16 vCPUs (Intel Xeon).", "melt, quench and vibrations of the glass with PET-MAD, 6 runs (96 atoms): 698 to 1,568 s each on 4 vCPUs (AMD EPYC, Intel Xeon).", "r²SCAN relaxation of the glass in our DFT code, with no result: 223 s on 16 vCPUs (AMD EPYC).", "r²SCAN relaxation of the glass in our DFT code, 5 runs (96 atoms): 232 to 1,030 s each on 16 vCPUs (AMD EPYC, Intel Xeon).", "levels of the glass in our DFT code, once with HSE06 and twice with dielectric-dependent PBE0, 5 runs (96 atoms): 337 to 606 s each on 16 vCPUs (AMD EPYC, Intel Xeon).", "melt and quench of the insulator on the channel with PET-MAD, 10 runs (218 atoms): 404 to 1,554 s each on 16 vCPUs (AMD EPYC, Intel Xeon).", "r²SCAN relaxation of the stack in our DFT code, 10 runs (218 atoms): 232 to 1,118 s each on 16 vCPUs (AMD EPYC, Intel Xeon)."]}